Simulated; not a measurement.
{"formula": "SrGe7P12", "space_group": "R-3", "property": "surface energy and band edges", "of": {"face": "(1 1 -2 0)", "termination": "half a plane of SrGe, with P at 0.25 Å beneath it as cut"}, "method": {"name": "r²SCAN on a slab, with HSE06 for the band edges that are marked so", "program": "dft", "known_error": "In our tests on ten faces, ionisation energies were on average 0.4 eV off in HSE06 and 0.8 in r²SCAN, and up to 1.1 and 1.7 too low (MgO), and seven faces' affinities 0.3 and 0.4 eV off on average, and up to 0.9 and 1.2; the surface energy is untested."}, "notes": ["The band edges are the crystal's own, and leave out the face's states in the gap.", "The cut leaves half of one plane on each side, and a face that ends in a whole plane can have very different values.", "The cut breaks 8.9 Sr–P (3.47 to 3.73 Å), 4.4 Ge–P (2.56 Å), 3.0 P–P (2.20 Å) and 1.5 Ge–Ge (2.44 Å) bonds per nm², for the two new faces together.", "The slab is bare and stoichiometric. A learned potential (PET-OMat) chose its cut and starting positions, from which r²SCAN relaxed it, with its middle held. A reconstruction may have been missed.", "The remaining notes are on the crystal's structure and ground state.", "The gap in r²SCAN is typically 20 to 30% too narrow, by our tests."], "caution": "Some of these results are doubtful; see the notes after them.", "values": {"surface_energy_J_per_m2": 0.74, "ionisation_energy_eV": 4.81, "electron_affinity_eV": 3.57, "ionisation_energy_hse06_eV": 4.99, "electron_affinity_hse06_eV": 3.42, "gap_at_face_eV": 0.68, "empty_surface_states_below_conduction_bottom_eV": 0.55, "tensile_surface_stress_averaged_over_directions_N_per_m": 0.5, "outer_atoms_move_out_from_slab_middle_A": {"Sr": -0.75, "Ge": 0.01}}, "structure": {"cell": {"a": 12.709, "c": 9.214}, "sites": [["Sr", "3a", 0, 0, 0], ["Ge", "3b", 0, 0, 0.5], ["Ge", "18f", 0.0302, 0.429, 0.0465], ["P", "18f", 0.0046, 0.5696, 0.7033], ["P", "18f", 0.0664, 0.8949, 0.6853]], "relaxed_in": "r²SCAN", "starting_structure": "a guess, made by putting other elements into another crystal's structure, and relaxing or resizing it with learned potentials", "slab": {"atoms": 120, "thickness_A": 19.1, "surface_cell": {"a": 9.21, "b": 14.99, "gamma": 78.2}}}, "ground_state": {"method": "r²SCAN", "program": "dft", "energy_above_hull_meV_per_atom": 0, "magnetic_order": "none"}, "notes_on_the_results": {"notes": ["Relaxing forms new P–P bonds of 2.25 Å in place of severed ones.", "It moves P atoms by up to 1.7 Å, so the values are of a face that has rearranged, and may no longer end as it was cut.", "Another cut of this face gives 0.68 J/m², as the mean of its two sides."]}, "run_times": {"this_property": ["The learned potential PET-OMat, first guess at the structure, which DFT may not use (20 atoms): 11 s on 4 vCPUs (AMD EPYC).", "The learned potential PET-OMat, screening and relaxations of candidate slabs, 3 runs (at most 128 atoms): from 2.0 min (1 face) to 11 min (14 faces) on 16 vCPUs (AMD EPYC), summing to 16 min.", "r²SCAN single point, 22 runs: from 18 s (20 atoms, 96 k-points) to 11 min (180 atoms, 18 k-points, cell with vacuum) on 16 vCPUs (Intel Xeon), summing to 42 min.", "r²SCAN single point, 2 runs (20 atoms, 36 k-points): 37 s each on 4 vCPUs (Intel Xeon).", "r²SCAN relaxation in a fixed cell, 10 runs (cell with vacuum): from 58 s (40 atoms, 9 k-points, 12 steps) to 11 min (180 atoms, 8 k-points, 9 steps) on 16 vCPUs (Intel Xeon), summing to 36 min.", "r²SCAN single point with band energies, 4 runs (cell with vacuum): from 1.8 min (60 atoms, 9 k-points, bands at 20 k-points) to 17 min (180 atoms, 18 k-points, bands at 10 k-points) on 16 vCPUs (Intel Xeon), summing to 28 min.", "r²SCAN single point with band energies, 2 runs (20 atoms, bands at 1 k-point): 8 s (3×3×3 k-mesh) and 13 s (54 k-points) on 4 vCPUs (Intel Xeon).", "HSE06 single point with band energies (20 atoms, 54 k-points, bands at 3 k-points): 71 s on 16 vCPUs (Intel Xeon).", "HSE06 single point, 3 runs (cell with vacuum): from 63 s (40 atoms, 4 k-points) to 7.1 min (80 atoms, 4 k-points) on 16 vCPUs (Intel Xeon), summing to 10 min.", "Together these used 36 vCPU-hours.", "These runs were for 5 cuts of its faces together."]}}